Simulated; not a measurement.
{"formula": "NaYbMnO3", "space_group": "Cmcm", "property": "refractive index and optical absorption", "method": {"name": "r²SCAN+U by independent particles, moved to HSE06's gap, without excitons, local fields, phonons or spin–orbit coupling", "program": "dft", "known_error": "We have no test on compounds of ytterbium, and in our tests on 54 other crystals with direct gaps over 1.2 eV, it missed the refractive index measured below the gap by 3% on average."}, "notes": ["Spin–orbit coupling, which is left out, splits a partly filled f shell, and may change the gap and this spectrum markedly.", "The onsets share the error of HSE06's gap. In our tests on 44 magnetic insulators of 3d metals, HSE06 missed the measured gap, mostly an edge of absorption, by 0.7 eV on average, and was usually too wide.", "The remaining notes are on the crystal's structure and ground state.", "r²SCAN binds trivalent Yb too weakly, by about 0.6 eV for each Yb atom beyond its usual error, and divalent YbCl₂ by 0.4, in our tests against measurement. It also puts Yb's filled 4f levels too high, which narrows the gap of a compound of divalent Yb or closes it.", "Beside the open 4f shell of trivalent Ce, Eu or Yb, the gap in r²SCAN+U usually opens at the 4f levels, and was 4 to 8 times too narrow in our tests on five oxides.", "r²SCAN+U can choose the wrong magnetic order, or give one to a crystal that really has none."], "caution": "Some of these results are doubtful; see the notes after them.", "values": {"refractive_index_at_long_wavelengths": 1.83, "electronic_permittivity": 3.36, "refractive_index_at_589_nm": 1.91, "refractive_index_at_589_nm_by_polarisation": {"along a": 1.95, "along b": 1.82, "along c": 1.94}, "birefringence_at_long_wavelengths": 0.106, "birefringence_at_589_nm": 0.139, "abbe_number": 9.7, "onset_of_direct_absorption_at_1_per_μm_eV": 2.78, "onset_above_band_gap_eV": 0.18, "onset_of_direct_absorption_at_10_per_μm_eV": 2.84, "direct_absorption_at_589_nm_per_μm": 0, "efficiency_of_an_ideal_solar_cell_0.5_μm_thick_by_direct_absorption_percent": 6.3}, "structure": {"cell": {"a": 3.437, "b": 12.895, "c": 8.8}, "sites": [["Na", "4c", 0, 0.3522, 0.25], ["Yb", "4a", 0, 0, 0], ["Mn", "4c", 0, 0.6036, 0.25], ["O", "4c", 0, 0.9892, 0.25], ["O", "8f", 0, 0.3909, 0.5316]], "relaxed_in": "r²SCAN+U (U = 1.7 eV on Mn)", "starting_structure": "a calculated one from the Open Quantum Materials Database"}, "ground_state": {"method": "r²SCAN+U", "program": "dft", "energy_above_hull_meV_per_atom": 231, "magnetic_order": "antiferromagnetic"}, "notes_on_the_results": {"notes": ["The shift to HSE06's gap, of 1.93 eV, is probably set by d or f levels. It would then be false for the other transitions, and this spectrum far from the real one.", "Every transition is moved up by 1.93 eV, which makes the least direct gap 2.76 eV, as in HSE06. The band gap in HSE06 is 2.60 eV, and without phonons nothing is absorbed between the two.", "The transition across r²SCAN+U's least direct gap is forbidden or nearly so: its Kane energy 2|p|²/m is under 0.01 eV. No transition at that point up to 3.0 eV higher has a mean Kane energy of 1 eV. But absorption is strong just above that gap, so the transition across the least direct gap doesn't describe the edge.", "The polarisations' onsets lie close together: their spread, from where one reaches 1 per μm to where all do, is 0.06 eV.", "Up to 10 eV, the mean ε₂, smoothed by 0.1 eV, has 5 peaks, of which the lowest in energy and the most prominent are 1.1 at 2.9 eV, 1.8 at 5.0 eV, 1.9 at 5.8 eV and 2.7 at 7.3 eV.", "Sunlight (AM1.5G) offers 5.1 mA/cm² above the band gap of 2.60 eV, of which a film 500 nm thick on a mirror, with no reflection at its front, absorbs 3.0 by direct transitions. With only the radiative loss of a perfect absorber with that gap, a film's efficiency would be 6.3%. That is as uncertain as the absorption near the edge.", "The shift exceeds the gap that it corrects, so the strength of the absorption near the edge is uncertain. Where that absorption is strong, the index is uncertain too, even at long wavelengths. In a magnet one shift for all transitions is crude, and those within an ion's own shell, which colour many such crystals, are missing. Its magnetic order, with its orbitals, has less symmetry than the given structure, and so adds to any difference between polarisations. Domains, or warmth, would average that part out. Local fields would lower the index and the absorption most for light polarised perpendicular to its layers. In our tests on four layered semiconductors, that index less the one within the layers was 0.2 to 0.6 too high, so a large birefringence may be half the real one, and a small one many times too small or of the wrong sign. r²SCAN+U misplaces the f levels of Yb, so the transitions from or to them are unreliable.", "The order of its spins splits polarisations that the given structure makes alike, so the spread of the onsets is unsure, and the birefringence may owe something to that order.", "The remaining notes are on the crystal's structure and ground state.", "The crystal's relaxation moved far from the starting structure.", "In its magnetic order, a distortion strains the crystal by up to 0.3%, which is averaged out in the structure that is given."]}, "run_times": {"this_property": ["HSE06 single point with band energies (24 atoms, 20 k-points, bands at 8 k-points, spin-polarised): 33 min on 16 vCPUs (Intel Xeon).", "r²SCAN+U single point with independent-particle optics, 2 runs (24 atoms, 108 k-points, spin-polarised): 6.8 min (1 k-point for the optics, 72 empty bands) and 73 min (120 empty bands, k·p interpolation between the k-points) on 16 vCPUs (Intel Xeon).", "Together these used 30 vCPU-hours."]}}